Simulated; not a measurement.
{"formula": "Pr2Fe17N3", "space_group": "R-3m", "property": "electric field gradients and quadrupole couplings", "method": {"name": "r²SCAN", "program": "our DFT code", "known_error": "In our tests on 74 crystals, none a known magnet or with a U, 83 quadrupole couplings lay typically 10% from the measured ones, but small ones can be far off, and in four salts with nearly degenerate d orbitals Fe's Mössbauer splittings were mostly 1.6 to 3 times too large."}, "notes": ["The gradients are for atoms at rest. Vzz is the tensor's principal value of largest size. A coupling is the size of eQVzz/h, for the isotope's tabulated quadrupole moment Q (Stone, IAEA, INDC(NDS)-0833, 2021). A site's number counts its element's sites in the structure's order.", "The gradients are those of the magnetic state, whose order, uneven filling of the orbitals or slight distortion can give a site a gradient or an asymmetry that the structure's symmetry forbids. Where it makes a site's atoms differ, the largest is given. An NQR line leaves out the hyperfine field of that order, which would split it.", "In our tests on five metals of lanthanides with 4f in the core, each relaxed in both codes, our DFT code's and VASP's gradients at atoms other than the lanthanide and Pt differed by up to a quarter, and small ones and their asymmetries by more.", "Any hyperfine field from the 4f moments of Pr is left out.", "The remaining notes are on the crystal's structure and ground state.", "Pr is calculated as trivalent, with its 4f electrons held in the core, so their moment and levels are left out. Its PAW file is pslibrary's, regenerated with an added f projector that was set by agreement with VASP.", "r²SCAN can give a metal moments that are too large, or that the real one lacks, and can choose the wrong order.", "r²SCAN puts the magnetic metals Cr, Fe and Co too low in energy beside many of their compounds, so this crystal's energy above the hull may be too high."], "caution": "Some of these results are doubtful; see the notes after them.", "values": {"sites": {"Pr": {"Vzz_1e21_V_per_m2": null}, "Fe1": {"Vzz_1e21_V_per_m2": 0.75, "asymmetry": 0.0}, "Fe2": {"Vzz_1e21_V_per_m2": 5.49, "asymmetry": 0.21}, "Fe3": {"Vzz_1e21_V_per_m2": -1.83, "asymmetry": 0.57}, "Fe4": {"Vzz_1e21_V_per_m2": 5.36, "asymmetry": 0.28}, "N": {"Vzz_1e21_V_per_m2": -2.42, "asymmetry": 0.01, "Vzz_axis": "at right angles to c", "isotope": "14N", "quadrupole_coupling_size_MHz": 1.2, "highest_NQR_line_MHz": 0.901}}}, "structure": {"cell": {"a": 8.835, "c": 12.591}, "sites": [["Pr", "6c", 0, 0, 0.3431], ["Fe", "6c", 0, 0, 0.0945], ["Fe", "9d", 0.5, 0, 0.5], ["Fe", "18f", 0.283, 0, 0], ["Fe", "18h", 0.1606, 0.8394, 0.1796], ["N", "9e", 0.5, 0, 0]], "relaxed_in": "r²SCAN", "starting_structure": "a calculated one from the Materials Project"}, "ground_state": {"method": "r²SCAN", "program": "our DFT code", "energy_above_hull_meV_per_atom": 90, "magnetic_order_without_4f_moments": "ferromagnetic"}, "notes_on_the_results": {"notes": ["In 10²¹ V/m², Vzz comes out as +14.2 (asymmetry 0.00) at Pr. That isn't given as a value, since the 4f electrons are frozen as a round shell, which leaves out their own gradient.", "Among the atoms of N, Vzz lies along 3 different directions.", "By Löwdin's projections, N's p orbital along the axis of Vzz holds 1.50 electrons, and the two across it 1.43 each on average. These counts move charge from anions to cations, so they compare only between sites with like neighbours, and to about 0.03 electron. In our tests an imbalance of under 0.2 electron followed the gradient poorly.", "At Fe1, Fe2, Fe3 and Fe4, a coarser mesh of k-points may change the gradient by up to a quarter, or by 0.04 × 10²¹ V/m² where it is small."]}, "run_times": {"this_property": ["Our DFT code, r²SCAN single point with electric field gradients, 2 runs (22 atoms, spin-polarised): 59 s (400 k-points) and 1.9 min (864 k-points) on 16 vCPUs (AMD EPYC).", "Our DFT code, r²SCAN single point (22 atoms, 400 k-points, spin-polarised): 65 s on 16 vCPUs (AMD EPYC).", "Together these used 64 vCPU-minutes."]}}